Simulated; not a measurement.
{"property": "migration barrier, by several methods", "host": "SiC", "host_structure": "4H", "defect": "interstitial Fe", "charge": 0, "unpaired_electrons": 2, "definition": "The highest point of the lowest path that was found on which the guest can travel without end in at least one direction, counted from the defect's lowest form (a form is a relaxed local minimum), at a fixed charge and spin. As for diffusion in equilibrium, the path needn't pass through that form, though a guest that starts there has to get out of it first. The guest may take a host atom's site while that atom stays beside it (within 3.3 Å for the lowest form, unless the path has a lower one, and about 4.7 Å on the way, or 0.3 Å more in the larger cell). It leaves out the energy to form the defect, and any trapping at others. That path is r²SCAN's, for travel within the (0 0 1) plane. A rough first look in r²SCAN tried the charges +3, +2, +1 and 0. This one was taken as the lowest of those over part of the gap. It needn't be the stable one at a given Fermi level.", "in_every_method": "The structures are r²SCAN's, in fixed supercells on the host's r²SCAN lattice, and the other methods' values are at those. A method shares the doubts of those that it builds on. There is no zero-point, thermal or spin–orbit term, and the two functionals have no added dispersion term. The number of unpaired electrons is held.", "check_against_measurements": "Only the two functionals were set against measurements of anything like this defect. The search can miss a lower form or path, which no later method would mend, and a measured barrier can include trapping or be along a harder direction.", "methods": [{"method": "r²SCAN", "program": "dft", "how": "Plane-wave PAW DFT, on the host's r²SCAN lattice, with the supercell fixed and all atoms free. Forms were relaxed from many starts and joined by climbing-image elastic bands, in r²SCAN at 420 eV, in 96 sites with one mean-value k-point. The search then went on from its low forms and hops in 400 sites with one mean-value k-point. In all it took 168 relaxations and 96 bands in r²SCAN. r²SCAN's barrier is from single points on the deciding structures, at 520 eV with 2×2×2 k-points. Those runs were made earlier, and aren't among the times below.", "known_error": "It missed 10 loosely measured barriers of interstitials, most in nitrides, by 0.43 eV on average (at worst 1.15 too low).", "barrier_eV": 2.11}, {"method": "HSE06", "program": "dft", "how": "r²SCAN's value, plus the change from r²SCAN to HSE06 in self-consistent single points, in 96 sites at 520 eV with one mean-value k-point.", "known_error": "With its own structures it did about as well as r²SCAN on those.", "barrier_eV": 2.01}, {"method": "RPA+ on r²SCAN's orbitals", "program": "dft", "how": "r²SCAN's value, plus the change from r²SCAN to exact exchange with random-phase correlation and a local short-range correction, evaluated once on r²SCAN's orbitals. That is for the whole cell of 96 sites at 500 eV, without the cores' correlation, at the one k-point (½, ½, 0).", "known_error": "It wasn't checked on this sort of defect, and was no nearer than r²SCAN to other guests' measured barriers. Another k-point moved its change by up to 0.24 eV in a test with a small gap, and by 0.03 or less in four others.", "barrier_eV": 2.13, "each_run_with_its_scf": ["15.2 minutes on 32 vCPUs, with 22 GiB", "15.5 minutes on 32 vCPUs, with 22 GiB"]}, {"method": "RPA+ on HSE06's orbitals", "program": "dft", "how": "HSE06's value, plus the change from HSE06 to exact exchange with random-phase correlation and a local short-range correction, evaluated once on HSE06's orbitals. That is for the whole cell of 96 sites at 500 eV, without the cores' correlation, at the one k-point (½, ½, 0).", "known_error": "It wasn't checked on this sort of defect, and was no nearer than r²SCAN to other guests' measured barriers. Other k-points moved its change by up to 0.05 eV in five hops in Si and Ge.", "barrier_eV": 2.13, "each_run_with_its_scf": ["19.2 minutes on 32 vCPUs, with 29 GiB", "20.1 minutes on 32 vCPUs, with 29 GiB"]}, {"method": "CCSD(T) embedded in RPA+", "program": "dft", "how": "The value in RPA+ on HSE06's orbitals, plus the change when coupled cluster with singles, doubles and perturbative triples replaces it for 64 electrons on and around 1 Fe, 6 C and 7 Si, in the same cell and at the same k-point. It keeps about 8 to 11 virtual natural orbitals for each occupied one, with an MP2 correction for more. The rest of the crystal stays in RPA+.", "known_error": "It wasn't checked on this sort of defect, and was no nearer than r²SCAN to other guests' measured barriers. A larger region or more virtual orbitals moved it by up to 0.03 eV in five simple closed-shell hops.", "barrier_eV": 2.33, "each_run_with_its_scf_and_rpa": ["85.4 minutes on 60 vCPUs, with 94 GiB", "41.5 minutes on 60 vCPUs, with 94 GiB"]}], "warnings_in_those_runs": {"correlation_precision": "With these settings, the correlated method runs partly below double precision."}, "structures": {"about": "r²SCAN's places in the smaller cell, in Å, of the atoms near the change, at the minimum and then at the saddle, where like atoms are paired by nearness. The saddle needn't lie beside the minimum, so the arrows needn't show a single hop, and an atom's periodic image may be nearer to the guest than the place that is shown. A star marks CCSD(T)'s region.", "unit_cell_ang": [[3.078, 0.0, 0.0], [-1.539, 2.665, 0.0], [0.0, 0.0, 10.077]], "supercell_ang": [[0.0, 0.0, 10.077], [0.0, 10.661, 0.0], [-9.233, -5.33, 0.0]], "atoms": ["Fe* 0.00 0.00 0.00 → -0.11 -0.98 2.52", "C* 0.00 0.00 -1.86 → 0.00 0.03 -1.76", "C* -1.54 -0.89 3.29 → -1.84 -0.75 3.18", "C* 0.00 -1.88 0.80 → -0.06 -1.76 0.71", "Si* 0.00 -1.79 3.90 → 0.27 -1.99 4.19", "C* 1.54 -0.89 3.29 → 1.70 -0.88 3.35", "C* 1.62 0.94 0.80 → 1.57 0.94 0.72", "C* -1.63 0.94 0.80 → -1.59 0.97 0.68", "Si* -1.58 -0.91 1.42 → -1.78 -0.79 1.23", "Si* 1.58 -0.91 1.42 → 1.66 -0.82 1.34", "Si* 0.00 -1.90 -1.15 → 0.00 -1.75 -1.14", "Si* 1.65 0.96 -1.15 → 1.55 0.91 -1.15", "Si* -1.65 0.96 -1.15 → -1.55 0.92 -1.17", "Si* 0.00 1.83 1.42 → -0.01 1.76 1.37", "Si -1.55 0.90 3.90 → -1.59 0.91 3.89", "C 0.00 -3.57 3.29 → 0.03 -3.63 3.33", "Si 0.00 -3.58 1.41 → -0.01 -3.53 1.40", "C 0.00 1.78 3.29 → 0.00 1.74 3.27", "Si 1.55 0.90 3.90 → 1.57 0.89 3.94"]}, "run_times": ["r²SCAN single point, in the DFT code, 2 runs (97 atoms): 13 to 14 s each on 16 vCPUs (AMD EPYC).", "HSE06 single point, in the DFT code, 2 runs (97 atoms): 71 to 89 s each on 16 vCPUs (AMD EPYC).", "RPA+ single point on r²SCAN's orbitals, in the DFT code, 2 runs (97 atoms): 917 to 931 s each on 32 vCPUs (AMD EPYC).", "RPA+ single point on HSE06's orbitals, in the DFT code, 2 runs (97 atoms): 1,156 to 1,207 s each on 32 vCPUs (AMD EPYC).", "CCSD(T) within RPA+ single point on HSE06's orbitals, in the DFT code, 2 runs (97 atoms): 2,494 to 5,123 s each on 60 vCPUs (AMD EPYC, Intel Xeon)."]}